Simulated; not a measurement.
{"formula": "CaZrO3", "space_group": "P4mm", "property": "elastic stiffness", "method": {"name": "r²SCAN, from the stresses under strains of about 1% with the atoms relaxed, at 0 K", "program": "dft", "known_error": "In our tests of r²SCAN on semiconductors and insulators without moments, the bulk modulus was typically 6% from the measured one (167 crystals), and the shear modulus 4%, mostly too high (57)."}, "notes": ["The constants are the independent ones, in Voigt's notation, with x along a and y in the plane of a and b.", "The first three moduli are a polycrystal's, as Hill's means of Reuss's and Voigt's bounds, and they give the sound speeds and the Debye temperature. The hydrostatic bulk modulus is a single crystal's, in the limit of zero pressure. The minimum conductivity is Cahill's estimate of what vibrations alone would carry in the same solid fully disordered, at high temperature, and isn't the crystal's.", "An elastically stable crystal can still have unstable vibrations.", "The remaining notes are on the crystal's structure and ground state.", "The gap in r²SCAN is typically 20 to 30% too narrow, by our tests."], "caution": "Some of these results are doubtful; see the notes after them.", "structure": {"cell": {"a": 4.046, "c": 4.335}, "sites": [["Ca", "1a", 0, 0, 0], ["Zr", "1b", 0.5, 0.5, 0.6035], ["O", "1b", 0.5, 0.5, 0.1507], ["O", "2c", 0.5, 0, 0.6978]], "relaxed_in": "r²SCAN", "starting_structure": "a guess, made by putting other elements into a known structure and scaling its cell"}, "values": {"bulk_modulus_GPa": 122, "shear_modulus_GPa": 23.4, "young_modulus_GPa": 66.1, "poisson_ratio": 0.41, "elastically_stable": true, "elastic_constants_GPa": {"C11": 244, "C12": 67.7, "C13": 94.9, "C33": 131, "C44": 2.9, "C66": 75.7}, "density_g_per_cm3": 4.2, "hydrostatic_bulk_modulus_GPa": 117, "bulk_modulus_bounds_GPa": [117, 126], "shear_modulus_bounds_GPa": [6.6, 40.3], "universal_anisotropy_index": 26, "bulk_over_shear_modulus": 5.19, "young_moduli_along_x_y_z_GPa": [175, 175, 72.9], "linear_compressibilities_along_x_y_z_per_TPa": [1.58, 1.58, 5.36], "longitudinal_sound_speed_km_per_s": 6.04, "transverse_sound_speed_km_per_s": 2.36, "mean_sound_speed_km_per_s": 2.68, "debye_temperature_K": 330, "minimum_lattice_thermal_conductivity_W_per_m_K": 1.0}, "measured": ["Measured on CaZrO3 (Pnma): Young's modulus 180 GPa (ceramic).", "Measured on CaZrO3 (Pnma): bulk modulus 154 GPa.", "Measured on CaZrO3 (Pnma): bulk modulus 154 GPa (high-pressure diffraction).", "Measured on CaZrO3 (perovskite type, Pnma): density 4.621 g/cm³ (X-ray cell volume)."], "ground_state": {"method": "r²SCAN", "program": "dft", "energy_above_hull_meV_per_atom": 133, "magnetic_order": "none"}, "notes_on_the_results": {"notes": ["The crystal is so anisotropic that its polycrystal's shear modulus, and what follows from that, is only a rough guide.", "The remaining notes are on the crystal's structure and ground state.", "The crystal's relaxation moved far from the starting structure.", "The crystal lies 133 meV per atom above another structure of this formula, a measured one (COD 1532747) in space group Pnma."]}, "run_times": {"this_property": ["r²SCAN relaxation in a fixed cell for the elastic constants, 5 runs (5 atoms, 250 k-points): from 8 s (1 step) to 23 s (5 steps) on 4 vCPUs (Intel Xeon), summing to 89 s."]}}